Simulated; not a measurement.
{"formula": "AgCuIn2S4", "space_group": "I-42m", "property": "point defect", "of": {"defect": "Cu on Ag's site"}, "method": {"name": "r²SCAN supercell at one k-point, searched from several starting structures in PBEsol, corrected for its size, and set against HSE06's band edges", "program": "VASP 6.6.1, with our DFT code for the band edges and the permittivity, and pydefect 0.10.1 for the correction"}, "notes": ["Charges from +2 to −2 were calculated, in a supercell of 48 atoms whose images lie 10.6 Å apart. There, at one mean-value k-point, away from Γ, VASP relaxed 15 defect structures with PBEsol, and then, with r²SCAN, the best at each charge that the defect held. A relaxation stops, often at its first step in the second functional, once it is predicted to gain under 4 meV more in the first or 8 meV in the second, and that gain is counted. One that runs out of steps may have up to 50 meV left. The size correction (after Kumagai and Oba) uses a static permittivity of 9.9 to 11.2 by axis, from our DFT code's perturbation theory with r²SCAN. That functional gives this crystal a direct gap of only 0.31 eV, so the permittivity is a rough one, from a coarse k-mesh that avoids the points of high symmetry.", "Where Cu has a partly filled d or f shell, its levels are less sure, since r²SCAN misplaces such a shell.", "An electron that might trap itself beside it wasn't sought. Only the nearest neighbours are listed, so longer bonds may be left out.", "The remaining notes are on the crystal's structure and ground state.", "r²SCAN puts Cu's and Ag's filled d levels too high, so such a compound's gap is typically 0.6 to 1.1 eV too narrow, and can close."], "values": {"host_band_gap_eV": 1.08, "stable_charges": [0], "transition_levels": [], "formation_energy_with_fermi_level_at_valence_band_top_eV": {"0": 0.03}, "formation_energy_with_fermi_level_in_mid_gap_eV": 0.03, "growth_for_these_energies": {"favours_the_defect": "most", "chemical_potentials_from_elements_at_0_K_eV": {"Cu": -0.57, "Ag": -0.31}, "in_equilibrium_with": ["the phases into which the crystal would decompose, in its place", "solid AgInS₂ from the Materials Project", "solid CuInS₂ from the Materials Project"]}}, "structure": {"cell": {"a": 5.681, "c": 11.296}, "sites": [["Ag", "2a", 0, 0, 0], ["Cu", "2b", 0, 0, 0.5], ["In", "4d", 0, 0.5, 0.25], ["S", "8i", 0.2316, 0.2316, 0.3803]], "relaxed_in": "r²SCAN", "starting_structure": "a calculated one from the Alexandria database"}, "ground_state": {"method": "r²SCAN", "program": "our DFT code", "energy_above_hull_meV_per_atom": 6, "magnetic_order": "none"}, "notes_on_the_results": {"notes": ["Aligned by the mean electrostatic potential, HSE06's valence-band top lies 0.63 eV below r²SCAN's, and its conduction-band bottom 0.13 eV above r²SCAN's, whose gap is 0.32 eV with the supercell's settings. Unless it is said below, a deep level stays put while those edges move, so its depth changes by that edge's shift.", "The defect is neutral at every Fermi level, with no level in the gap.", "At a charge of 0, it has 4 S at 2.36 Å, where Ag had 4 S at 2.55 Å.", "These energies put the crystal 6 meV per atom above its competing phases of other formulas, which is within the functional's error, so it is taken as level with them, which narrows the chemical potentials' range or fixes them."], "on_the_method": {"known_error": "This sort of defect wasn't checked systematically, but donors' levels deeper than 0.1 eV were 0.4 eV from measured ones on average, and anion vacancies' 0.6 eV; formation energies were 0.5 eV off for Schottky and Frenkel pairs, nearly all in halides, and a like calculation of neutral oxygen vacancies was 0.8 eV off."}}, "run_times": {"this_property": ["Our DFT code, r²SCAN single point (8 atoms, 75 k-points): 7 s on 4 vCPUs (AMD EPYC).", "Our DFT code, HSE06 single point (8 atoms, 75 k-points): 29 s on 16 vCPUs (AMD EPYC).", "Our DFT code, r²SCAN single point with band energies (8 atoms, 5×5×5 k-mesh, bands at 4 k-points): 8 s on 4 vCPUs (AMD EPYC).", "Our DFT code, r²SCAN DFPT permittivity and Born charges with their ground state (8 atoms, 75 k-points): 9.4 min on 4 vCPUs (AMD EPYC).", "Our DFT code, r²SCAN DFPT Γ-point phonons with their ground state (8 atoms, 75 k-points): 7.6 min on 16 vCPUs (AMD EPYC).", "pydefect, finite-size charge corrections, 12 runs: 2 to 4 s each on 4 vCPUs (AMD EPYC), summing to 29 s.", "Its runs, timed or not, include those on the perfect crystal, and any on an element, but not those behind its hull of competing phases."]}}